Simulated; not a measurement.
{"formula": "SrMgBiF", "space_group": "P4/nmm", "property": "Seebeck coefficient against doping and temperature", "of": {"carriers": "electrons"}, "method": {"name": "Boltzmann equation at a constant relaxation time, on HSE06's bands with spin–orbit coupling, as our own script fitted them to its levels and r²SCAN's", "program": "The DFT code and BoltzTraP2 26.3.1", "known_error": "In our tests on 16 doped crystals with gaps under 1 eV in r²SCAN, it missed 66 measured coefficients by 20 μV/K in the median, and nine in ten by under 70. Our checks add no k-points between the lines that a note describes, so a value can occasionally be off by several times what they show, above all where many bands cross near an edge, as in a supercell."}, "notes": ["Each mass is that of one parabolic band with as many electrons and the same conductivity or Seebeck coefficient. Those are of the electrons alone, and count the undoped crystal's own among them.", "The values without an axis are for grains of all orientations side by side.", "While one sign of carrier conducts, the coefficient depends on how the relaxation time changes with energy, and not on its length. The second set of values has scattering in proportion to the density of states, which in doped crystals missed measurements by more, nearly always falling short, and sometimes had the wrong sign.", "Doping only moves the Fermi level in the static crystal's bands, which is crude at 10²¹ per cm³. Phonon drag and polarons are left out, and whether the crystal can be so doped or so heated isn't calculated.", "The remaining notes are on the crystal's structure and ground state.", "Without spin–orbit coupling, the gap in r²SCAN+rVV10 of a compound of Pb, Bi or Po can be far wider than the real one, as it is in PbTe and Bi₂Te₃.", "With spin–orbit coupling a gap in r²SCAN+rVV10 is usually too narrow, so it needn't be nearer the real one than the gap without."], "caution": "Some of these results are doubtful; see the notes after them.", "values": {"net_doping_per_cm3": [1e+18, 1e+19, 1e+20, 1e+21], "seebeck_coefficient_microvolt_per_K": {"300 K": [-350, -166, -63, -32], "600 K": [-457, -267, -133, -64], "900 K": [-439, -353, -195, -92]}, "seebeck_coefficient_with_scattering_by_density_of_states_microvolt_per_K": {"300 K": [-304, -124, 9, -14], "600 K": [-386, -193, -29, -25], "900 K": [-394, -248, -74, -34]}, "seebeck_coefficient_by_axis_microvolt_per_K": {"a": {"300 K": [-349, -165, -61, -33], "600 K": [-455, -264, -128, -65], "900 K": [-423, -348, -190, -94]}, "c": {"300 K": [-356, -170, -87, -31], "600 K": [-481, -292, -171, -57], "900 K": [-570, -392, -228, -80]}}, "conductivity_over_relaxation_time_1e18_per_ohm_m_s": {"300 K": [0.1, 1.0, 8.2, 49], "600 K": [0.093, 0.91, 7.5, 48], "900 K": [0.095, 0.77, 6.7, 47]}, "conductivity_over_relaxation_time_by_axis_1e18_per_ohm_m_s": {"a": {"300 K": [0.14, 1.4, 11, 60], "600 K": [0.13, 1.2, 9.9, 60], "900 K": [0.13, 1.0, 8.7, 59]}, "c": {"300 K": [0.028, 0.28, 2.6, 27], "600 K": [0.028, 0.27, 2.7, 25], "900 K": [0.03, 0.27, 2.6, 23]}}, "undoped_seebeck_coefficient_microvolt_per_K": {"600 K": -99, "900 K": -74}, "undoped_seebeck_coefficient_with_scattering_by_density_of_states_microvolt_per_K": {"600 K": -405, "900 K": -247}, "undoped_seebeck_coefficient_by_axis_microvolt_per_K": {"a": {"600 K": -56, "900 K": -34}, "c": {"600 K": -772, "900 K": -620}}, "undoped_conductivity_over_relaxation_time_1e18_per_ohm_m_s": {"600 K": 0.0023, "900 K": 0.051}, "undoped_conductivity_over_relaxation_time_by_axis_1e18_per_ohm_m_s": {"a": {"600 K": 0.0032, "900 K": 0.071}, "c": {"600 K": 0.00041, "900 K": 0.01}}, "undoped_carriers_of_each_sign_per_cm3": {"600 K": 1.4e+16, "900 K": 3.7e+17}, "fermi_level_above_the_conduction_band_bottom_eV": {"300 K": [-0.04, 0.04, 0.2, 0.46], "600 K": [-0.14, -0.01, 0.17, 0.45], "900 K": [-0.27, -0.09, 0.12, 0.44]}, "conductivity_mass_in_electron_masses": {"300 K": [0.27, 0.28, 0.34, 0.58], "600 K": [0.3, 0.31, 0.38, 0.58], "900 K": [0.36, 0.37, 0.42, 0.59]}, "seebeck_mass_in_electron_masses": {"300 K": [0.33, 0.33, 0.46, 1.1], "600 K": [0.38, 0.39, 0.56, 1.1], "900 K": [0.51, 0.52, 0.66, 1.1]}, "highest_power_factor_over_relaxation_time_1e10_W_per_m_K2_s": {"300 K": 6.0, "600 K": 20, "900 K": 40}, "doping_at_that_power_factor_per_cm3": {"300 K": 4e+20, "600 K": 6e+20, "900 K": 8e+20}, "seebeck_coefficient_at_that_power_factor_microvolt_per_K": {"300 K": -53, "600 K": -82, "900 K": -102}, "with_a_coefficient_of_at_least_100_microvolt_per_K": {"highest_power_factor_over_relaxation_time_1e10_W_per_m_K2_s": {"300 K": 2.9, "600 K": 19}, "doping_at_that_power_factor_per_cm3": {"300 K": 2e+19, "600 K": 3e+20}, "seebeck_coefficient_at_that_power_factor_microvolt_per_K": {"300 K": -137, "600 K": -101}}, "gap_of_these_bands_eV": 0.78}, "structure": {"origin_choice": 2, "cell": {"a": 4.508, "c": 9.441}, "sites": [["Sr", "2c", 0.25, 0.25, 0.3763], ["Mg", "2a", 0.75, 0.25, 0], ["Bi", "2c", 0.25, 0.25, 0.8041], ["F", "2b", 0.75, 0.25, 0.5]], "relaxed_in": "r²SCAN+rVV10", "starting_structure": "a calculated one from the Alexandria database"}, "ground_state": {"method": "r²SCAN+rVV10", "program": "dft", "energy_above_hull_meV_per_atom": 14, "magnetic_order": "none"}, "notes_on_the_results": {"notes": ["The bands are r²SCAN's, corrected by a fit to HSE06's own levels at 54 k-points. Near the edges the fit misses a point that is left out of it by about 1 meV, on average.", "The bands have a gap of 0.78 eV, against a gap of 0.75 eV in r²SCAN with spin–orbit coupling. HSE06 was made self-consistent on a thin k-mesh, which can widen a narrow gap by about 0.05 eV.", "Within 0.3 eV of their bottom, the conduction bands have minima at Γ (one valley) and at M (one valley, shared by 2 bands, 0.23 eV higher). Valleys with a barrier of under 15 meV between them count as one. Where two bands cross, the interpolation can make the crossing look like a valley.", "The sums count the calculated bands' states within 1.2 eV of the band edges, with BoltzTraP2's limit on the Fermi function's argument (fd._FD_XMAX) set to 60. For the second set, our script finds the mean squared velocity at each energy in bins of 0.005 meV, on up to eight randomly shifted k-meshes.", "BoltzTraP2 interpolated the bands from 283 k-points that symmetry leaves distinct, and misses further points near the edges by about 1 meV. The crystal's lattice planes lie up to 9.4 Å apart, so each k-point near a band edge was put on a line of 12 across the zone, at right angles to those planes. As a check, the sums were repeated with lines of half as many, and with a Fourier series that is smoother from one line to the next, each time with other random shifts. That changes the given tables of Seebeck coefficients and conductivities by 1% or less, with a coefficient's size taken as at least 86 μV/K and at most 500.", "The undoped crystal's own electrons and holes change the coefficient by 10 μV/K or more up to 10¹⁸ per cm³ at 900 K, and the second set's often at heavier doping and lower temperature too. Those values hang on the gap, and on giving electrons and holes the same relaxation time.", "The undoped values hang on the gap, and the coefficient above all on the assumption that electrons and holes have the same relaxation time. At 600 K they hold only for a perfect crystal, since a real one's defects can outnumber so few carriers. At 300 K so few carriers cross the gap that they aren't given.", "The highest power factor is sought among the dopings of 10¹⁷ to 10²¹ per cm³ that give the coefficient the carriers' own sign, and leave the Fermi level within 0.5 eV of the gap. At 300 and 600 K its coefficient is under 100 μV/K in size, so the carriers' own conduction of heat would leave a poor thermoelectric."]}, "run_times": {"this_property": ["r²SCAN single point, 2 runs (8 atoms): 7 s (75 k-points) and 8 s (192 k-points) on 4 vCPUs (AMD EPYC).", "r²SCAN single point with band energies, 3 runs (8 atoms, 75 k-points): from 7 s (bands at 13 k-points) to 13 s (bands at 59 k-points) on 4 vCPUs (AMD EPYC), summing to 30 s.", "r²SCAN+SOC single point with band energies, 3 runs (8 atoms, 75 k-points): from 12 s (bands at 30 k-points) to 23 s (bands at 80 k-points) on 16 vCPUs (Intel Xeon), summing to 58 s.", "r²SCAN+SOC single point with band energies, 4 runs (8 atoms, 75 k-points): from 22 s (bands at 7 k-points) to 37 s (bands at 12 k-points) on 4 vCPUs (Intel Xeon), summing to 1.8 min.", "Gaussian-process model of a hybrid's correction to the bands, 3 runs: 1 s each on 4 vCPUs (AMD EPYC), summing to 3 s.", "HSE06+SOC single point with band energies, 2 runs (8 atoms, 18 k-points, light settings): 36 s (bands at 20 k-points) and 94 s (bands at 28 k-points) on 16 vCPUs.", "r²SCAN+SOC single point with band energies (8 atoms, 75 k-points, bands at 103 k-points): 27 s on 16 vCPUs (Intel Xeon).", "BoltzTraP2, band interpolation and Boltzmann transport, 3 runs (8 atoms, 5 bands): from 13 s (283 irreducible k-points) to 19 s (223 irreducible k-points) on 4 vCPUs (AMD EPYC), summing to 50 s.", "BoltzTraP2, band interpolation and search for valleys (8 atoms, 5 bands, 186 irreducible k-points): 9 s on 4 vCPUs (AMD EPYC).", "Together these used 72 vCPU-minutes."]}}